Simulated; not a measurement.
{"formula": "HfZrNbPd", "space_group": "P4mm", "property": "relaxed structure and formation energy", "method": {"name": "r²SCAN", "program": "dft", "known_error": "On alloys and other crystals with few anions or none in our tests, it missed measured formation enthalpies by 0.05 eV per atom and volumes by 1.5% on average. Its competing phases and elements may have used any of our builds. Put on one zero, their energies agreed within 0.13 meV per atom in nine of ten, but about one magnetic run in fifty ended in another state."}, "notes": ["A learned potential took the relaxation's first steps, and DFT finished it. No distortion of lower symmetry was looked for, except any that an order of spins or orbitals brings, so the crystal may be unstable against one.", "The values with spin–orbit coupling rest on a further run, with no atom moved. All the others leave it out.", "The hull is built from a list of measured and predicted phases of these elements, in the same method. Most of those were relaxed by a learned potential and then loosely by DFT, which in a few left the potential's cell as it was.", "In our tests the cohesive energies of 22 transition metals missed by 0.4 eV per atom on average, and a compound carries its elements' errors in proportion.", "The states at the Fermi level are averaged over about 0.1 eV.", "Our list of phases has no other structure of this formula, so none was compared."], "structure": {"cell": {"a": 3.352, "c": 6.794}, "sites": [["Hf", "1a", 0, 0, 0], ["Zr", "1a", 0, 0, 0.4958], ["Nb", "1b", 0.5, 0.5, 0.7492], ["Pd", "1b", 0.5, 0.5, 0.2431]], "relaxed_in": "r²SCAN", "before_relaxation": {"source": "a calculated one from the Alexandria database", "space_group": "P4mm", "cell": {"a": 3.365, "c": 6.833}, "sites": [["Hf", "1a", 0, 0, 0], ["Zr", "1a", 0, 0, 0.4987], ["Nb", "1b", 0.5, 0.5, 0.7511], ["Pd", "1b", 0.5, 0.5, 0.2431]]}}, "values": {"formation_energy_eV_per_atom": -0.342, "energy_above_hull_meV_per_atom": 44, "cohesive_energy_eV_per_atom": 5.99, "band_gap_eV": 0.0, "states_at_fermi_level_per_eV_per_atom": 0.79, "unenhanced_sommerfeld_coefficient_mJ_per_K2_per_mol_of_atoms": 1.85, "density_g_per_cm3": 10.2, "volume_Å3_per_atom": 19.08, "magnetic_order": "none", "formation_energy_with_spin_orbit_eV_per_atom": -0.342, "band_gap_with_spin_orbit_eV": 0.0, "states_at_fermi_level_with_spin_orbit_per_eV_per_atom": 0.79, "dimensions_of_bonding": 3, "is_polar": true, "nearest_neighbours_Å": {"Hf–Pd": 2.89, "Hf–Nb": 2.92, "Zr–Pd": 2.93}, "neighbours": {"Hf": "4 Pd at 2.89 Å, 4 Nb at 2.92 Å, 4 Hf at 3.35 Å and 2 Zr at 3.37 and 3.43 Å", "Zr": "4 Pd at 2.93 Å, 4 Nb at 2.93 Å, 4 Zr at 3.35 Å and 2 Hf at 3.37 and 3.43 Å", "Nb": "4 Hf at 2.92 Å, 4 Zr at 2.93 Å, 4 Nb at 3.35 Å and 2 Pd at 3.36 and 3.44 Å", "Pd": "4 Hf at 2.89 Å, 4 Zr at 2.93 Å, 4 Pd at 3.35 Å and 2 Nb at 3.36 and 3.44 Å"}, "lowest_mixture_of_other_formulas": [{"formula": "Hf2Nb2Pd", "space_group": "I4/mmm", "share_of_atoms": 0.625, "formation_energy_eV_per_atom": -0.323, "structure_is_by_analogy": true}, {"formula": "Zr2Pd", "space_group": "I4/mmm", "share_of_atoms": 0.375, "formation_energy_eV_per_atom": -0.49, "structure_is_from": "the Materials Project"}], "energy_above_that_mixture_meV_per_atom": 44}, "notes_on_the_results": {"notes": ["The formation energy is relative to hcp Hf, ω-Zr (lower in r²SCAN than its usual form), bcc Nb and fcc Pd (ferromagnetic in r²SCAN, unlike the real metal; the moments lower that metal by about 10 meV per Pd atom).", "No lower state came from starting with parallel or opposed spins."]}, "run_times": {"relaxation_and_ground_state": ["The learned potential PET-MAD, first guess at the structure, which DFT may not use (4 atoms): 12 s on 4 vCPUs (Intel Xeon).", "r²SCAN single point, 18 runs: from 7 s (4 atoms, 432 k-points, light settings) to 36 s (8 atoms, 256 k-points, spin-polarised, light settings) on 4 vCPUs, summing to 4.4 min.", "r²SCAN relaxation (4 atoms, 486 k-points, 6 steps): 17 s on 4 vCPUs (AMD EPYC).", "r²SCAN relaxation (4 atoms, 2,744 k-points, 5 steps): 17 s on 16 vCPUs (AMD EPYC).", "r²SCAN single point with band energies (4 atoms, 576 k-points, bands at 270 k-points): 22 s on 4 vCPUs (AMD EPYC).", "r²SCAN single point with density of states (4 atoms, 1,728 k-points): 24 s on 4 vCPUs (AMD EPYC).", "r²SCAN+SOC single point with density of states (4 atoms, 1,728 k-points): 21 s on 16 vCPUs (AMD EPYC).", "Together these used 33 vCPU-minutes."]}}